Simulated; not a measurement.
{"property": "capture of carriers at a defect's level", "host": "β-Si₃N₄", "formula": "Si3N4", "space_group": "P6_3/m", "defect": "C on a site of N", "symbol": "C_N", "level": "(0/-1)", "lies_on": "site 2 of N's 2 kinds (3 Si at a mean 1.74 Å in the crystal)", "method": "Every value is calculated by DFT, and not measured, in our plane-wave PAW DFT code. Each is under its method's name: the screened hybrid HSE06; DD-r²SCAN, which is r²SCAN with a share of 1/ε∞ = 0.248 of unscreened exact exchange; the middle-range hybrid HISS; or plain r²SCAN, whose gap is too narrow. The cell has 168 sites, on r²SCAN's lattice, with one mean-value k-point and smooth cutoffs centred on 480 eV (HSE06 and HISS) and 510 eV (DD-r²SCAN and r²SCAN). Each charge's start came from a search of many sites, shapes and spins in r²SCAN and HSE06, on an earlier build. HSE06 relaxed those starts. To find two states that a downhill path joins, one charge's structure is then given the other charge and relaxed. Each method relaxed both states at those spins, and followed each along the line through the minima, with closed shells kept unpolarised. Lower electronic states were searched for at both minima's structures, and not at the other points. The points take a looser SCF tolerance than the default, which moved a test's energy by under 0.2 meV. Where the carrier leaves its orbital on the defect, the difference of the two curves is extended as a straight line. Levels have Kumagai and Oba's correction (Phys. Rev. B 89, 195205), and count from that method's own band edges. The ions beyond the cell are added, as a second vibration that a point charge displaces, to the relaxation energies, Huang–Rhys factors, light, barriers and cross-sections. Cross-sections follow Alkauskas, Yan and Van de Walle (Phys. Rev. B 90, 075202), on each method's anharmonic curves. All take HSE06's electron–phonon coupling with the bands within 26 meV of the edge, uncorrected for the cell's charge, and a point charge's Sommerfeld factor at HSE06's harmonic mean mass. That analysis is by our own code. There is no spin–orbit coupling, dispersion term, vibrational entropy or narrowing of the gap by vibrations.", "lab_check": {"result": "This kind missed most of the marks that were set before it was compared with measurements. Only its levels passed. The figures are HSE06's, mostly for Si, Ge and GaN, and no gate oxide or silicon nitride was checked.", "levels": "Passed in HSE06 and DD-r²SCAN, and missed in the other two. 55 of 57 were found, and missed by 0.13 eV on average (10% of the gap), and by up to 0.67. DD-r²SCAN's missed by 0.13, HISS's by 0.18 and r²SCAN's by 0.28. Differences within a host missed by 0.14 eV, which is 90% of their mean size, though those over 0.2 eV had the right sign in 93% of pairs. The only three in oxides (Ga₂O₃ and ZnO) were all about 0.4 eV too shallow (34 to 71% of their depth). HSE06's gaps of GaN and AlN are 8% too narrow, and the other hybrids' 5 to 16% too wide. Oxides' gaps may be further off.", "relaxation_energies": "Missed. 20 were too large by 0.17 eV on average (53% of the measured mean), as an offset and not a factor, and the other hybrids' were larger still. In GaN about 0.07 eV of that comes from how the measured ones are defined. Changes within a host were good to 28%, and those over 0.1 eV had the right sign in 96% of pairs. Ten phonon energies were 37% too low, largely as they leave out the ions beyond the cell.", "light": "Missed. All 16 energies were too low, by 0.45 eV on average (17%; DD-r²SCAN's missed by 12% and HISS's by 11%) and by up to 1.3 in ZnO, though changes over 0.2 eV within a host all had the right sign. Ten widths in GaN were within 11% on average, but their order was unreliable.", "cross_sections": "Missed badly. 30 of 44 got a value. The 16 that release under three times their relaxation energy were off by a median factor of 10, and by up to 10⁵. The other 14 were off by a median factor of about 6,000, and by up to 10¹⁰ or more, nearly all too low, as were all 7 at attractive centres.", "barriers": "Missed. The cross-sections' own had a value for only 11, which missed by 0.02 eV on average, or as much as their size. Of the 16 classical barriers on the curves, 8 were under 0.1 eV, and the rest were 0.12 to 2.3 eV. So a high barrier or a small cross-section here doesn't show that the real capture is slow."}, "known_error": "A random sample, of 69 levels of 25 defects, was repeated in HSE06 in a cell about twice as large, at one k-point. In gaps over 2 eV the levels moved by 0.3% of the gap on average, the relaxation energies by 1.5% of their mean and the barriers by 5% of theirs. In narrower gaps those were 1.3%, 7% and 27%, the last mostly in a few cases. Cross-sections typically moved under twofold, but at worst by over 10⁵ (in Ge). By the later, fuller set of those repeats, about one in nine distances between the minima, and one in seven Huang–Rhys factors, moved by 10% or more. Searching 26 crossings in all coordinates changed their barriers by about 20% of their mean, and lowered 5 by over 0.1 eV. In a small cell, VASP's HSE06 repeated 172 sums of the two relaxation energies to 0.3% of their mean in the wider gaps, and to 0.5% in the narrower. In one more it ended in another electronic state, and was 55% higher. A barrier that rests on an extended curve is rough. Searching 61 defects again, with three times the random moves, found a lower state at 7 of their 183 stable charges (4%).", "definitions": "Q is the mass-weighted distance along the straight line from the higher charge's minimum (x = 0) to the lower's (x = 1). A charge's relaxation energy is its energy at the other's structure above its own minimum. Its phonon energy is from the cell's curvature along Q about that minimum, and its Huang–Rhys factor counts the phonons in its relaxation. A barrier on the curves is the least classical energy at which the two states meet, with the carrier at its band's edge. Tunnelling or a crossing off the line can make a real activation energy far lower, and a repulsive centre's field adds to it. Marcus's is (released − λ)²/4λ, for the mean relaxation energy λ, where the two are within twofold. A capture is inverted if it releases more than the final charge's relaxation energy. Light's energies are vertical ones, between the level and that band's edge. They're given where they lie in the gap and both charges keep the carrier on the defect, and don't show that it glows. A width is at half height, for a Gaussian. It takes one vibration along the line for all those in the cell, and so is narrower than they would give wherever soft and stiff ones both take part. A cross-section is for direct capture by many phonons alone, into one final structure, and is the coefficient over √(3kT/m), with the density-of-states mass. It leaves out capture through excited or hydrogen-like states, other vibrations, Auger capture and light, so a real one can be far larger. The carrier is taken to be in its band, though many oxides trap holes by themselves. A host's atom between the sites, with an empty site beside it, has sometimes just swung aside by about 1 Å, with its bonds whole. A small v is a vacancy.", "notes_with_values_in_HSE06_unless_they_name_another_method": ["Some of these results are doubtful; see the notes after them."], "band_gap_eV": {"HSE06": 5.77, "DD-r²SCAN": 6.95, "HISS": 6.62, "r²SCAN": 4.99}, "level_above_valence_band_eV": {"HSE06": 1.98, "DD-r²SCAN": 2.62, "HISS": 2.56, "r²SCAN": 1.43}, "distance_between_the_minima_u½Å": {"HSE06": 0.91, "DD-r²SCAN": 0.91, "HISS": 0.91, "r²SCAN": 0.89}, "longest_move_of_an_atom_Å": {"HSE06": 0.07, "DD-r²SCAN": 0.08, "HISS": 0.08, "r²SCAN": 0.07}, "part_of_each_relaxation_energy_from_ions_beyond_the_cell_eV": 0.21, "states": [{"charge": 0, "net_spin_μB": 1, "structure_in_HSE06": "One C lies on a 3-fold site of N, with 3 Si at 1.81 Å.", "relaxation_energy_eV": {"HSE06": 0.78, "DD-r²SCAN": 0.83, "HISS": 0.85, "r²SCAN": 0.72}, "phonon_energy_meV": {"HSE06": 75, "DD-r²SCAN": 78, "HISS": 79, "r²SCAN": 73}, "Huang_Rhys_factor": {"HSE06": 9.2, "DD-r²SCAN": 9.6, "HISS": 9.7, "r²SCAN": 8.6}}, {"charge": -1, "net_spin_μB": 0, "structure_in_HSE06": "One C lies on a 3-fold site of N, with 3 Si at 1.73 to 1.74 Å.", "relaxation_energy_eV": {"HSE06": 0.81, "DD-r²SCAN": 0.84, "HISS": 0.86, "r²SCAN": 0.77}, "phonon_energy_meV": {"HSE06": 80, "DD-r²SCAN": 82, "HISS": 84, "r²SCAN": 79}, "Huang_Rhys_factor": {"HSE06": 9.2, "DD-r²SCAN": 9.3, "HISS": 9.5, "r²SCAN": 8.8}}], "electron_capture": {"reaction": "C_N(0) + e⁻ → C_N(-1)", "centre": "neutral", "energy_released_eV": {"HSE06": 3.79, "DD-r²SCAN": 4.33, "HISS": 4.06, "r²SCAN": 3.56}, "barrier_on_the_curves_eV": {"HSE06": "over 2.5", "DD-r²SCAN": "over 2.5", "HISS": "over 2.5", "r²SCAN": "over 2.5"}, "Marcus's_barrier_eV": {"HSE06": "over 2.5", "DD-r²SCAN": "over 2.5", "HISS": "over 2.5", "r²SCAN": "over 2.5"}, "emitted_light_eV": {"HSE06": 2.98, "DD-r²SCAN": 3.48, "HISS": 3.2, "r²SCAN": 2.79}, "its_width_at_0_K_eV": {"HSE06": 0.64, "DD-r²SCAN": 0.65, "HISS": 0.66, "r²SCAN": 0.63}, "absorbed_light_that_frees_the_carrier_eV": {"HSE06": 4.57, "DD-r²SCAN": 5.16, "HISS": 4.92, "r²SCAN": 4.28}, "doubts_on_the_cross_section": "In HSE06 the capture releases over three times its relaxation energy, where one vibration gives far too little, and other routes usually take over.", "direct_multiphonon_cross_section_at_300_K_cm²": {"HSE06": "under 1e-24", "DD-r²SCAN": "under 1e-24", "HISS": "under 1e-24", "r²SCAN": "under 1e-24"}, "in_HSE06": {"coupling_eV_per_u½Å": 0.0098, "coupling_taken_at": "C_N(-1)", "Sommerfeld_factor_at_300_K": 1.0}}, "hole_capture": {"reaction": "C_N(-1) + h⁺ → C_N(0)", "centre": "attractive", "energy_released_eV": {"HSE06": 1.98, "DD-r²SCAN": 2.62, "HISS": 2.56, "r²SCAN": 1.43}, "barrier_rests_on_an_extended_curve_in": "HSE06, DD-r²SCAN, HISS and r²SCAN", "Marcus's_barrier_eV": {"HSE06": 0.44, "DD-r²SCAN": 0.95, "HISS": 0.85, "r²SCAN": 0.16}, "emitted_light_eV": {"HSE06": 1.2, "DD-r²SCAN": 1.79, "HISS": 1.71, "r²SCAN": 0.71}, "its_width_at_0_K_eV": {"HSE06": 0.62, "DD-r²SCAN": 0.65, "HISS": 0.66}, "absorbed_light_that_frees_the_carrier_eV": {"HSE06": 2.79, "DD-r²SCAN": 3.47, "HISS": 3.43, "r²SCAN": 2.2}, "doubts_on_the_cross_section": "An attractive centre often captures much faster through its hydrogen-like states.", "direct_multiphonon_cross_section_at_300_K_cm²": {"HSE06": 2.7e-16, "DD-r²SCAN": 8e-19, "HISS": 3.4e-18, "r²SCAN": 1.1e-14}, "its_range_among_the_hybrids_in_decades": 2.5, "in_HSE06": {"coupling_eV_per_u½Å": 0.067, "coupling_taken_at": "C_N(0)", "Sommerfeld_factor_at_300_K": 21.0, "coefficient_at_300_K_cm³_per_s": 3.1e-09, "cross_section_cm²": {"150 K": 4.3e-16, "450 K": 2.8e-16}, "its_activation_energy_near_300_K_eV": -0.01}}, "agreement_between_methods": {"the_level_lies": {"in the gap's lower half": "HSE06, DD-r²SCAN, HISS and r²SCAN"}, "the_lower_barrier_on_the_curves_is": {"the hole's": "HSE06, DD-r²SCAN, HISS and r²SCAN"}, "the_electron's_capture_is": {"inverted": "HSE06, DD-r²SCAN, HISS and r²SCAN"}, "the_hole's_capture_is": {"inverted": "HSE06, DD-r²SCAN, HISS and r²SCAN"}, "range_of_λ_among_the_hybrids_as_percent_of_its_mean": 8}, "atoms_in_HSE06": {"orbital_that_takes_the_carrier": "By Löwdin's projections at x = 0.5 and one k-point, which can make like atoms differ, it has 69% on C1 (mostly p), and 1% on the half of the atoms that is furthest from the defect.", "bonds_and_near_distances_that_change_most_Å_from_0_to_-1": ["Si3–C1 1.811 → 1.735", "Si1–C1 1.809 → 1.742", "Si2–C1 1.809 → 1.742", "N3–Si4 1.733 → 1.762", "Si3–N1 1.722 → 1.749", "Si2–N2 1.729 → 1.755"], "columns": "atom | place at x = 0, in Å from the defect's middle | move to x = 1, in Å | moments at x = 0 and 1, in μB | Bader charges likewise", "nearest_atoms": ["C1 | 0.00 0.00 0.00 | 0.00 0.01 0.00 | 0.59 0.00 | -2.28 -2.90", "Si1 | 0.87 -0.48 -1.51 | -0.04 0.01 0.06 | 0.06 0.00 | 3.14 3.12", "Si2 | 0.87 -0.48 1.51 | -0.04 0.01 -0.06 | 0.06 0.00 | 3.14 3.12", "Si3 | -1.65 0.74 0.00 | 0.06 -0.05 0.00 | 0.06 0.00 | 3.14 3.13", "N1 | -1.40 2.44 0.00 | -0.02 -0.01 0.00 | 0.01 0.00 | -2.39 -2.40", "N2 | 2.46 0.20 1.48 | 0.00 -0.01 0.01 | 0.01 0.00 | -2.39 -2.40", "Si4 | 0.21 3.08 0.00 | -0.01 -0.05 0.00 | 0.01 0.00 | 3.19 3.18", "N3 | 0.05 4.80 0.00 | -0.01 -0.02 0.00 | 0.00 0.00 | -2.39 -2.39"]}, "curves_in_HSE06": {"columns": "x | Q in u½Å | the cell's energy in eV above its own minimum, of C_N(0) | of C_N(-1). Brackets mark a point that the curve leaves out, as one charge's electrons are changing their state there or before it, and a dash one that wasn't obtained.", "points": ["-2.24 | -2.04 | 2.587 | 5.614", "-1.62 | -1.48 | 1.390 | 3.803", "-1.04 | -0.95 | 0.592 | 2.391", "-0.50 | -0.45 | 0.136 | 1.317", "0.00 | 0.00 | 0.000 | 0.604", "0.25 | 0.23 | 0.035 | 0.344", "0.50 | 0.46 | 0.143 | 0.155", "0.75 | 0.68 | 0.323 | 0.039", "1.00 | 0.91 | 0.576 | 0.000", "1.48 | 1.35 | 1.258 | 0.146", "1.96 | 1.79 | (2.161) | 0.608", "2.45 | 2.23 | (3.133) | 1.409", "2.95 | 2.69 | – | 2.610"]}, "host_crystal": {"primitive_cell_Å": ["0.0000 0.0000 -2.9061", "3.8027 -6.5865 0.0000", "-7.6055 0.0000 0.0000"], "supercell_matrix": [[0, 2, 1], [0, 1, -1], [-4, -1, 0]], "nearest_image_Å": 13.2, "means_over_directions_in_r²SCAN": {"optical_permittivity": 4.02, "static_permittivity": 7.75, "mean_longitudinal_optical_phonon_meV": 130}, "masses_of_one_band_and_valley_in_HSE06": {"electron": {"density_of_states": 0.71, "harmonic_mean": 0.47}, "hole": {"density_of_states": 1.0, "harmonic_mean": 0.96}}}, "notes_on_the_results": {"notes_with_values_in_HSE06_unless_they_name_another_method": ["This C_N(0) lies 0.07 eV above the lowest that was found at that charge, which lies on site 1 of N's 2 kinds (3 Si at a mean 1.73 Å in the crystal). The level between the two charges' lowest states, which needs a change of site, is at 2.05 eV from the valence band's edge."]}, "run_times": ["HSE06 relaxation and search for lower electronic states in our DFT code, 4 runs (168 atoms): 18 to 23 s each on one H200.", "HSE06 in our DFT code: both charges' relaxations, the points of both curves, and the searches for lower electronic states (168 atoms): 123 s on one H200.", "HSE06 relaxation of the perfect supercell, and band edges in the primitive cell, in our DFT code (168 atoms): 27 s on one H200.", "HSE06 electron–phonon couplings with the band edges in our DFT code (168 atoms): 81 s on one H200.", "DD-r²SCAN in our DFT code: both charges' relaxations, the points of both curves, and the searches for lower electronic states (168 atoms): 141 s on one H200.", "DD-r²SCAN relaxation of the perfect supercell, and band edges in the primitive cell, in our DFT code (168 atoms): 17 s on one H200.", "HISS in our DFT code: both charges' relaxations, the points of both curves, and the searches for lower electronic states (168 atoms): 138 s on one H200.", "HISS relaxation of the perfect supercell, and band edges in the primitive cell, in our DFT code (168 atoms): 37 s on one H200.", "r²SCAN in our DFT code: both charges' relaxations, the points of both curves, and the searches for lower electronic states (168 atoms): 365 s on 32 vCPUs (Intel Xeon).", "r²SCAN relaxation of the perfect supercell, and band edges in the primitive cell, in our DFT code (168 atoms): 12 s on 32 vCPUs (AMD EPYC)."]}